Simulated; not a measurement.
{"property": "XPS core-level shifts at a defect", "host": "silicon", "formula": "Si", "space_group": "Fd-3m", "defect": "N on a site of Si next to an interstitial F", "symbol": "N_Si–F_i(0)", "charge": 0, "series": ["Core-level shifts of N in silicon", "Core-level shifts of F in silicon", "Core-level shifts of the host's atoms around a guest on a site of Si next to an interstitial F in silicon"], "method": "Every value is calculated by DFT, and not measured, in the plane-wave PAW program VASP 6.6.1. The cell has 216 sites, on a lattice from r²SCAN in our DFT code, with one mean-value k-point, a cutoff of 410 eV and the PAW files F, N and Si_GW. The start is the lowest state of this charge in an earlier search of many sites, shapes and spins, in r²SCAN and HSE06. Its relaxation is in the meta-GGA r²SCAN, as a closed shell. That state's bonds, charges and core levels are used to choose at most three atoms, within 5.5 Å of the defect. On that structure, r²SCAN, the screened hybrid HSE06 and the GGA PBEsol give each one's binding energy as the difference of two total energies (ΔSCF), without and with a whole core hole. Its electron leaves the cell, the valence electrons relax, and the atoms and the other core electrons are held. The hole has no spin, and there is no spin–orbit coupling. Such an energy holds a constant of the PAW file, so only its shift is given, from a reference in the same supercell. Our own code aligns each cell with the perfect one by its far atoms' core levels, and takes out the potential of a charged defect's images, as Kumagai and Oba's point charges (Phys. Rev. B 89, 195205) in the crystal's calculated static permittivity. The warm-ups start from neutral atoms' density, which in a charged cell draws a harmless warning from VASP's mixer (BRMIX).", "definitions": "A positive shift is to a higher binding energy. It's that between two peaks of one sample, with one Fermi level, in the limit of few defects. A defect that moves the Fermi level also moves all the peaks together, which isn't counted. A charged defect's own potential is counted, with no screening by free carriers or by a nearby defect of the other sign. The initial-state part is from the Kohn–Sham core level in the ground state, and the screening part is the rest, which is negative where the electrons screen the hole better than at the reference. The final state is the one that an SCF with a closed shell reached, and there are no satellites, widths or intensities. Few atoms lie beside a dilute defect, so a shift doesn't show that its peak could be seen. A small v is a vacancy.", "lab_check": "This method missed its lab check, whose mark was a mean miss of 25%. On 36 shifts of a host's atom with one or two known bonds changed, r²SCAN's mean miss was 0.63 eV, or 56% of the measured shifts' mean size (59% in HSE06 and 52% in PBEsol). Of the 34 that were measured at 0.3 eV or more, it gave 33 the right sign and 1 almost no shift, but it gave the smaller shift of Si–H in silicon the wrong sign. All are lines of O, C, Si, Ge or As, so no metal's line was checked, and none was measured at a lone defect in a bulk crystal. They are of the same bond at a surface, at an interface or in a film, where its strain, screening and charge differ. Our shift was too large in 13 of the 14 where our defect was charged (mostly O–H), and too small in 15 of the 22 where it was neutral. On 6 shifts between two forms of a guest, mostly in heavily doped or implanted samples, r²SCAN's mean miss was 2.55 eV (89%), with every sign right. Most of that miss is from two shifts in SiO₂ between forms of opposite charge, which it made about 2.5 times too large.", "known_error": "In our tests in r²SCAN, a cell about twice as large moved 35 shifts at 16 charged defects by a mean 0.02 eV (1.5% of their mean size) and at most 0.08, and 12 shifts at 6 neutral ones by a mean 0.04 eV (6%) and at most 0.15, at a deep defect in silicon. A cutoff of 600 eV with harder PAW files for the light elements moved 20 shifts by a mean 0.01 eV (0.7%). Like atoms' core levels in the perfect cells differ by up to 0.04 eV, and mostly by under 0.01, so a shift of under 0.1 eV means little. Searching 61 defects again, with three times the random moves, found a lower state at 7 of their 183 stable charges (4%).", "notes": ["With one k-point, atoms that should be alike beside a deep defect in silicon can differ in their places and shifts, and the most shifted of them is the one given. ", "In our tests on a few gas molecules, the frozen core of this PAW file for Si made Si 2p shifts about 10% larger than all-electron ΔSCF's in PySCF with bonds to F or Cl, and about 20% with bonds to O.", "In the lab check, r²SCAN gave this defect's Si with 1 F at 1.62 Å and 3 Si at 2.32 to 2.34 Å a 2p shift of +0.87 eV from the host's mean line."], "lines": [{"line": "N 1s", "atom": "N1", "which": "the defect's own N", "neighbours_in_r²SCAN": "3 Si at 1.82 to 1.84 Å and 1 F at 2.34 Å", "against": "the line of N_Si(-1) in the same crystal", "shift_eV": {"r²SCAN": 0.29, "HSE06": 0.29, "PBEsol": 0.28}, "agreement_between_methods": "The three methods agree on the sign. They span 0.01 eV, or 3% of their mean size.", "parts_in_r²SCAN_eV": {"initial_state": 0.15, "screening": 0.14}, "alignment_and_images_included_in_r²SCAN_eV": 0.22, "reference_sites_in_r²SCAN": [{"neighbours": "3 Si at 1.83 Å"}]}, {"line": "F 1s", "atom": "F2", "which": "the defect's own F", "neighbours_in_r²SCAN": "1 Si at 1.62 Å", "against": "the line of F_i(+1) in the same crystal", "shift_eV": {"r²SCAN": -2.42, "HSE06": -2.45, "PBEsol": -2.3}, "agreement_between_methods": "The three methods agree on the sign. They span 0.15 eV, or 6% of their mean size.", "parts_in_r²SCAN_eV": {"initial_state": -2.53, "screening": 0.11}, "alignment_and_images_included_in_r²SCAN_eV": -0.25, "reference_sites_in_r²SCAN": [{"neighbours": "2 Si at 1.75 Å"}]}, {"line": "Si 2p", "atom": "Si6", "which": "the Si whose bonds the defect changes most, or one of several such, which is on or near a site of its own, 1.8 Å from the nearest part of the defect", "neighbours_in_r²SCAN": "1 N at 1.84 Å and 3 Si at 2.34 to 2.45 Å", "against": "the line of Si in the perfect crystal", "shift_eV": {"r²SCAN": 0.91, "HSE06": 0.93, "PBEsol": 0.83}, "agreement_between_methods": "The three methods agree on the sign. They span 0.10 eV, or 11% of their mean size.", "parts_in_r²SCAN_eV": {"initial_state": 0.85, "screening": 0.06}, "alignment_and_images_included_in_r²SCAN_eV": -0.02, "reference_sites_in_r²SCAN": [{"neighbours": "4 Si at 2.36 Å"}]}], "structure_in_r²SCAN": {"shape": "One N lies between the sites, with 3 Si at 1.82 to 1.84 Å and 1 F at 2.34 Å. One F lies between the sites, with 1 Si at 1.62 Å. A 4-fold site of Si is empty, 1.01 Å from the N and 1.35 Å from the F. Those two atoms are 2.34 Å apart.", "largest_force_eV_per_Å": 0.03, "triplet_above_the_closed_shell_at_this_structure_and_k_point_eV": 1.03, "nearest_and_most_shifted_atoms": {"columns": "atom, x, y and z (Å from the defect's middle), and initial-state shift (eV; F 1s, N 1s and Si 2p) from its own site in the perfect crystal, or for one of the defect's own atoms from its reference", "rows": ["N1 -0.588 0.559 0.761 +0.15", "F2 0.604 -0.554 -0.914 -2.53", "Si3 1.625 -1.632 -1.572 +0.56", "Si4 -1.309 -0.962 1.459 +0.77", "Si5 0.934 1.282 1.458 +0.79", "Si6 -1.299 1.273 -0.777 +0.85", "Si7 2.876 -0.061 -2.734 -0.22", "Si8 0.040 -2.882 -2.718 -0.20", "Si9 -2.797 0.054 2.938 -0.19", "Si10 -0.078 2.774 2.937 -0.19", "Si11 -2.789 2.767 0.223 -0.19", "Si12 2.768 -2.789 0.104 -0.10", "Si13 -0.012 2.579 -2.401 +0.15", "Si14 -2.603 -0.012 -2.399 +0.16", "Si15 1.355 1.316 -3.893 +0.04", "Si16 2.543 2.581 0.151 +0.16"]}, "references": {"F_i(+1)": "One F lies between the sites, with 2 Si at 1.75 Å. Of the host's other atoms, these have drawn apart: Si–Si from 2.36 to 3.50 Å.", "N_Si(-1)": "One N lies 0.76 Å from a 4-fold site of Si, with 3 Si at 1.83 Å."}, "primitive_cell_Å": ["0.0000 2.7221 -2.7221", "-2.7221 -2.7221 0.0000", "0.0000 2.7221 2.7221"], "supercell_matrix": [[-3, -6, -3], [-3, 0, 3], [-3, 0, -3]], "nearest_image_Å": 16.3}, "run_times": ["r²SCAN relaxation in VASP, with core levels, a triplet's single point and Bader charges (217 atoms): 1,747 s on 16 vCPUs (AMD EPYC).", "r²SCAN relaxation of the perfect cell in VASP, with core levels and Bader charges (216 atoms): 645 s on 16 vCPUs (AMD EPYC).", "r²SCAN relaxation in VASP, with core levels and a triplet's single point, 2 runs (216 to 217 atoms): 1,553 to 1,629 s each on 16 vCPUs (AMD EPYC).", "r²SCAN single point in VASP, and its Bader charges in critic2 (216 atoms): 600 s on 16 vCPUs (AMD EPYC).", "r²SCAN single points without a core hole and with each, in VASP, from a semilocal warm-up, 4 runs (216 to 217 atoms): 562 to 2,270 s each on 16 vCPUs (AMD EPYC, Intel Xeon).", "HSE06 single point without a core hole, in VASP, from a semilocal warm-up, 4 runs (216 to 217 atoms): 1,399 to 2,046 s each on 16 vCPUs (AMD EPYC).", "HSE06 single point with a core hole, in VASP, from a semilocal warm-up, 6 runs (216 to 217 atoms): 1,426 to 3,005 s each on 16 vCPUs (AMD EPYC, Intel Xeon).", "PBEsol single points without a core hole and with each, in VASP, from a semilocal warm-up, 4 runs (216 to 217 atoms): 415 to 1,899 s each on 16 vCPUs (AMD EPYC).", "PBEsol single point without a core hole, in VASP, from a semilocal warm-up (216 atoms): 205 s on 16 vCPUs (AMD EPYC)."]}